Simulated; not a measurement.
{"formula": "Cu2UI8", "space_group": "C2/m", "property": "Bader charges", "method": {"name": "r²SCAN+rVV10, with Bader's analysis of the density", "program": "our DFT code", "known_error": "In our tests on over 100 crystals, our DFT code's and VASP's mean charges of an element differed by 0.01 e in the median, and by about 0.3 e at most, in perchlorates, where our DFT code's match a calculation with all the electrons."}, "notes": ["Sites are numbered by element in the order of the structure's list, and are given only where an element's atoms differ by 0.05 e or more.", "A Bader charge is not an oxidation state: in a salt it's usually smaller, and in an alloy it also counts how the atoms share the space.", "Our own script averages the atoms' charges, and gives any maximum of the density on a bond between two like atoms of a non-metal or metalloid to those atoms.", "The values leave out spin–orbit coupling.", "The remaining notes are on the crystal's structure and ground state.", "r²SCAN binds monovalent Cu in halides too weakly against divalent Cu and the metal, by 0.3 to 0.5 eV for each Cu atom in our tests against measurement. So it makes the real CuCl, CuBr and CuI unstable, and halides with less Cu too stable.", "A partly filled 5f shell has several states in r²SCAN, and a calculation can end in one that is up to 0.1 eV per atom above the lowest, with another gap and another ranking of the magnetic orders.", "The ground state's moments on uranium are the spins alone, without the orbital moments that spin–orbit coupling brings. The real moments on uranium, and their order, may be quite different, or they may vanish.", "r²SCAN puts the filled 5f levels of uranium too high and the empty ones too low, so the real gap may be much wider than r²SCAN's, as it was by 1.5 to 2 eV in our tests of three dioxides.", "With spin–orbit coupling a gap in r²SCAN+rVV10 is usually too narrow, so it needn't be nearer the real one than the gap without.", "r²SCAN+rVV10 can choose the wrong magnetic order, or give one to a crystal that really has none."], "caution": "The crystal's structure or ground state is in some doubt; see the notes after the results.", "values": {"mean_charges_e": {"Cu": 0.39, "U": 1.93, "I": -0.34}, "charges_of_unlike_sites_e": {"I1": -0.44, "I2": -0.09, "I3": -0.41}, "mean_basin_volumes_Å3": {"Cu": 15.8, "U": 21.8, "I": 46.4}}, "structure": {"cell": {"a": 11.689, "b": 11.324, "c": 6.72, "beta": 102.4}, "sites": [["Cu", "4i", 0.1891, 0, 0.6789], ["U", "2a", 0, 0, 0], ["I", "4i", 0.2322, 0, 0.3221], ["I", "4i", 0.4201, 0, 0.8073], ["I", "8j", 0.1028, 0.1901, 0.7844]], "relaxed_in": "r²SCAN+rVV10", "starting_structure": "a calculated one from the Alexandria database"}, "ground_state": {"method": "r²SCAN+rVV10", "program": "our DFT code", "energy_above_hull_meV_per_atom": 26, "magnetic_order": "antiferromagnetic", "kind_of_order_is_decided_in_this_method": false}, "notes_on_the_results": {"notes": ["The basins leave out 2% of the cell, where the density is under 0.001 electrons per bohr³.", "The remaining notes are on the crystal's structure and ground state.", "The magnetic order is undecided, since the orders that were compared may have ended in different structures or states.", "The ground state's band edges weren't searched for again with spin–orbit coupling, so its gap with that may be too wide."]}, "run_times": {"this_property": ["Our DFT code, r²SCAN+rVV10 single point with Bader charges, with its SCF unconverged (22 atoms, 48 k-points, spin-polarised): 18 min on 16 vCPUs (Intel Xeon).", "Our DFT code, r²SCAN+rVV10 single point with Bader charges (22 atoms, 48 k-points, spin-polarised): 9.8 min on 32 vCPUs (Intel Xeon).", "Together these used 10 vCPU-hours."]}}